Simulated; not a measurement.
{"formula": "Ba2CaAu4Ge3", "space_group": "P-4m2", "property": "optical response and colour of a metal", "method": {"name": "r²SCAN", "program": "dft", "known_error": "In our tests on 21 metals, its reflectance near 633 nm missed the measured one by 4 percentage points in the median, but by 19 to 28 in copper, TiN and AuAl₂, and in an earlier test by 38 in VN."}, "notes": ["The spectrum is that of independent particles, without local fields or spin–orbit coupling. The free electrons' damping isn't calculated, but taken as 0.1 eV. The transitions between bands are smeared by 0.1 eV, and their lifetimes, which would smooth peaks and dips, are left out.", "A reflectance is a flat surface's at normal incidence, and the colour is that of its mirror reflection in daylight. They and ε are means over polarisations. The film is free-standing and has that mean ε, and the sunlight is AM1.5G. The sphere is far smaller than the wavelength, and a value for a range is a mean over photon energy.", "r²SCAN puts the filled d bands of Au too high, so any transitions from them begin too low, in a true metal by some tenths of an eV.", "The lowest plasmon is taken as the first energy at which ε₁ rises through zero with an ε₂ under 2, or under 5 if that zero is sharp. The strongest peak of energy loss can lie far higher. Over 8 eV ε₁ often grazes zero, so the plasmon can be many eV wide, and another zero could have counted. Its energy hasn't been tested against measurement."], "structure": {"cell": {"a": 4.644, "c": 11.267}, "sites": [["Ba", "2g", 0, 0.5, 0.2709], ["Ca", "1a", 0, 0, 0], ["Au", "1c", 0.5, 0.5, 0.5], ["Au", "1d", 0, 0, 0.5], ["Au", "2g", 0, 0.5, 0.8477], ["Ge", "1b", 0.5, 0.5, 0], ["Ge", "2g", 0, 0.5, 0.6182]], "relaxed_in": "r²SCAN", "starting_structure": "a calculated one from the Alexandria database"}, "values": {"unscreened_plasma_energy_of_free_electrons_eV": 3.27, "least_unscreened_plasma_energy_over_polarisations_eV": 2.76, "polarisation_of_plasmon_and_onset": "across c", "lowest_plasmon_eV": 11.77, "interband_onset_eV": null, "reflectance_percent": {"450 nm": 53, "550 nm": 55, "633 nm": 53, "650 nm": 52}, "permittivity_at_633_nm": {"ε1": 3.3, "ε2": 21}, "interband_ε2": {"0.5 eV": 57, "0.75 eV": 39, "1 eV": 25, "1.25 eV": 17, "1.5 eV": 14, "2 eV": 20, "3 eV": 11, "5 eV": 6.1}, "colour_CIELAB": {"L*": 78, "a*": 0, "b*": 1, "C*": 1}, "sunlight_absorbed_by_an_opaque_piece_percent": 46, "daylight_through_a_10_nm_film_percent": 24, "width_of_hyperbolic_range_eV": 0.0, "absorption_of_a_small_sphere_in_water_um2_per_um3": {"400 to 700 nm": 17, "700 to 1350 nm": 7.0}, "mean_interband_ε2_from_800_to_2500_nm": 28}, "ground_state": {"method": "r²SCAN", "program": "dft", "energy_above_hull_meV_per_atom": 115, "magnetic_order": "none"}, "notes_on_the_results": {"notes": ["The free electrons' plasma energy is 3.27 eV (3.5 across c and 2.8 along c). The plasmon is given for light polarised across c, where the crystal conducts best. That polarisation's ε₁ first rises through zero at 1.15 eV, but with an ε₂ of 14 that is too damped to count as a plasmon. The lowest zero that is sharp, or has little loss, is the plasmon at 11.77 eV.", "Up to 8 eV, the mean ε₂ of the transitions between bands has local peaks of 64 at 0.4 eV and 21 at 2.0 eV. For light polarised across c, the ε₂ of the transitions between bands is already over 1 at 0.3 eV, the lowest energy that is looked at, so no onset is given. A clear window, in which it stays under 1 just above the plasmon, is looked for only where the plasmon lies under 5 eV.", "At 633 nm, by axis, ε is 8.1 + 20i across c and −6.3 + 23i along c. Depending on the polarisation, it reflects 49% across c and 61% along c, a contrast of 12 points.", "Between 0.5 and 5 eV, a small sphere of it in water absorbs with its most prominent peak at 1.56 eV, where its cross-section for each volume is 9.0 μm² per μm³ and ε is −3.4 + 15i for the polarisation that absorbs most. By 5 eV that cross-section has risen further, to 62. The sphere's plasmon needs ε₁ near −3.5 and a small ε₂.", "From 4.12 eV to 4.90 eV, ε₁ is negative for one polarisation and positive for another, and that is the widest of several such stretches. But to count as hyperbolic it has to be larger in size than ε₂ in both, and no such range is 0.05 eV wide. Within that stretch it comes nearest at 4.32 eV, where ε is 1.0 + 5.6i across c and −0.97 + 4.9i along c."]}, "run_times": {"this_property": ["r²SCAN single point with independent-particle optics (10 atoms, 256 k-points, 128-point k-mesh for the optics, 159 bands, k·p interpolation between the k-points): 2.5 min on 4 vCPUs (Intel Xeon)."]}}